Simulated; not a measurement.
{"formula": "NdPO4", "space_group": "P6_222", "property": "surface energy and band edges", "of": {"face": "(2 1 -3 0)", "terminations": ["O (out of NdPO6), with O at 0.57 Å, NdP (out of Nd2P2O2) at 1.08 Å, O at 1.60 Å, 3 O (out of NdPO6) at 2.30 Å, O at 2.72 Å, O at 2.90 Å, Nd2P2O (out of Nd2P2O2) at 3.41 Å and O at 3.93 Å beneath it as cut", "O (out of Nd2P2O2), with NdPO3 (out of NdPO6) at 1.24 Å, O at 1.68 Å, NdPO2 (out of Nd2P2O2) at 2.38 Å, O at 3.07 Å, NdPO5 (out of NdPO6) at 3.56 Å and O at 4.02 Å beneath it as cut"]}, "method": {"name": "r²SCAN on a slab, with HSE06 for the band edges that are marked so", "program": "our DFT code", "known_error": "In our tests on ten faces, ionisation energies were on average 0.4 eV off in HSE06 and 0.8 in r²SCAN, and up to 1.1 and 1.7 too low (MgO), and seven faces' affinities 0.3 and 0.4 eV off on average, and up to 0.9 and 1.2; the surface energy is untested."}, "notes": ["The band edges are the crystal's own, and leave out the face's states in the gap, which either side may hold.", "The cut isn't flat, but goes round some atoms.", "The cut breaks 10.0 Nd–O (2.42 Å) bonds per nm², for the two new faces together.", "The slab's two sides differ, so its energy and stress are their means, and any pair of numbers is in the order of the terminations.", "The band edges leave out the 4f levels of Nd, which may really lie in the gap and set the ionisation energy or the affinity.", "The slab is bare and stoichiometric. A learned potential (PET-OMat) chose its cut and starting positions, from which r²SCAN relaxed it, with its middle held. A reconstruction may have been missed.", "The remaining notes are on the crystal's structure and ground state.", "A real form can lie above another if it is made at high pressure or temperature. DFT can also misrank two forms, as r²SCAN puts rutile above anatase, and hcp Co above bcc.", "Nd is calculated as trivalent, with its 4f electrons held in the core, so their moment and levels are left out. Its PAW file is pslibrary's, regenerated with an added f projector that was set by agreement with VASP.", "The gap in r²SCAN is usually too narrow, but the 4f levels that are left out, above all Pr's and Tb's, can really lie inside a wide gap, and make the real one narrower still."], "caution": "Some of these results are doubtful; see the notes after them.", "values": {"mean_surface_energy_J_per_m2": 0.7, "ionisation_energy_eV": [7.8, 7.81], "electron_affinity_eV": [1.83, 1.84], "ionisation_energy_hse06_eV": [8.63, 8.63], "electron_affinity_hse06_eV": [1.61, 1.61], "filled_surface_states_above_valence_top_eV": 0.54, "mean_tensile_surface_stress_averaged_over_directions_N_per_m": 1.4, "outer_atoms_move_out_from_slab_middle_A": [{"O": -0.06}, {"O": -0.12}]}, "structure": {"cell": {"a": 7.13, "c": 6.357}, "sites": [["Nd", "3c", 0.5, 0, 0], ["P", "3d", 0.5, 0, 0.5], ["O", "12k", 0.137, 0.4464, 0.3152]], "relaxed_in": "r²SCAN", "starting_structure": "a calculated one from the Materials Project", "slab": {"atoms": 144, "thickness_A": 18.7, "surface_cell": {"a": 6.36, "b": 18.86, "gamma": 90.0}}}, "ground_state": {"method": "r²SCAN", "program": "our DFT code", "energy_above_hull_meV_per_atom": 35, "magnetic_order_without_4f_moments": "none"}, "notes_on_the_results": {"notes": ["The surface energy isn't converged with thickness: a thinner slab gives 0.76 J/m².", "The remaining notes are on the crystal's structure and ground state.", "The crystal lies 35 meV per atom above another structure of this formula, a measured one (COD 9001650) in space group P2_1/c."]}, "run_times": {"this_property": ["The learned potential PET-OMat, first guess at the structure, which DFT may not use (18 atoms): 9 s on 4 vCPUs (AMD EPYC).", "The learned potential PET-OMat, screening and relaxations of candidate slabs, 3 runs (at most 128 atoms): from 2.3 min (1 face) to 9.3 min (13 faces) on 16 vCPUs, summing to 15 min.", "Our DFT code, r²SCAN single point, 9 runs (cell with vacuum): from 14 s (54 atoms, 12 k-points) to 3.1 min (144 atoms, 8 k-points) on 16 vCPUs, summing to 7.8 min.", "Our DFT code, r²SCAN single point, 5 runs: from 20 s (18 atoms, 48 k-points) to 32 s (18 atoms, 88 k-points) on 4 vCPUs (Intel Xeon), summing to 2.3 min.", "Our DFT code, r²SCAN relaxation in a fixed cell, 6 runs (cell with vacuum): from 13 s (36 atoms, 9 k-points, 6 steps) to 2.2 min (144 atoms, 3 k-points, 7 steps) on 16 vCPUs, summing to 5.8 min.", "Our DFT code, r²SCAN single point with band energies, 3 runs (cell with vacuum): from 43 s (54 atoms, 12 k-points, bands at 20 k-points) to 7.2 min (144 atoms, 8 k-points, bands at 11 k-points) on 16 vCPUs, summing to 9.0 min.", "Our DFT code, r²SCAN single point with band energies, 2 runs (18 atoms, bands at 1 k-point): 14 s (3×3×3 k-mesh) and 17 s (36 k-points) on 4 vCPUs (Intel Xeon).", "Our DFT code, HSE06 single point with band energies (18 atoms, 3×3×3 k-mesh, bands at 2 k-points): 32 s on 16 vCPUs (AMD EPYC).", "Our DFT code, HSE06 single point, 3 runs (cell with vacuum): from 2.9 min (36 atoms, 4 k-points) to 58 min (90 atoms, 2 k-points) on 16 vCPUs, summing to 66 min.", "Together these used 28 vCPU-hours.", "These runs were for 3 cuts of its faces together."]}}